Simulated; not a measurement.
{"fragment": "CH3CC", "formula": "C3H3", "face": "HfN(100)", "about": "Part of a network of reactions for the thermal atomic layer deposition of HfN on itself. The slab was cut from the crystal at rev-vdW-DF2's lattice (a = 4.529 Å), and is 6.9 Å thick, with its lowest 50% of atoms held and Hf and N outermost. In rev-vdW-DF2 it had the lowest surface energy of 6 endings with the film's own formula, of 6 low-index faces that aren't polar, each in its smallest cell. In rev-vdW-DF2's tests of this slab with Cl, CO and an adatom, a finer k-mesh than the energies' moved an energy of adsorption by up to 0.02 eV (1.1%), a wider cell (where the site was the same) by 0.01 eV (0.6%), and more held layers by 0.07 eV (3.0%), where the percentages are of those energies' mean size. Its low work function can bring the program's warning of density in the vacuum, but 7.5 Å more vacuum moved the energies of NH₃, NH₂ and Br by at most 0.001 eV (0.1% of their binding). Vibrations are taken on a rigid slab, so by the reduced mass the stretch of a bond to one of its N, other than H's, can be a quarter or more too low.", "method": "Plane-wave PAW DFT. rev-vdW-DF2 made the structures and vibrations, from starts that learned potentials proposed, and r²SCAN+rVV10, optB88-vdW and RPBE are single points on those structures. optB88-vdW is close kin to rev-vdW-DF2, so their agreement shows little, and RPBE has no dispersion, so it binds large fragments too weakly. A star marks what is adsorbed. Each fragment is alone in its cell on a clean face, where a film that grows is crowded and rough. Energies are electronic, with no zero-point energy unless they say so. The slab is Hf40N40, with its lowest 40 atoms held, in a cell of 1.03 nm² by 25 Å, with a dipole correction. Its k-mesh is 2×2 shifted for structures and 3×3 for energies, which are extrapolated from a Gaussian smearing of 0.2 eV. Each energy had a search for lower electronic states. rev-vdW-DF2's also tested for a magnet, and the other methods have spin only where it found one. Free molecules and solids were relaxed in rev-vdW-DF2 too, in cells and meshes of their own, and each method has one cutoff for them and the slab. Atoms count as bonded within 1.22 times the sum of their covalent radii plus 0.1 Å, and hollows of different stacking aren't told apart. Wavenumbers are with the slab held still, so by the reduced mass the stretch of a bond to one of its atoms is too low, by up to about half where that atom is much the lighter.", "search": "The learned potential PET-MAD relaxed 112 starts, which were made by docking it at random sites. It then tried 64 changes to the lowest. Another learned potential relaxed 144 more starts. DFT relaxed 2 of the proposed structures.", "known_errors": ["Against 9 binding energies of H, O and small molecules on Ru, Rh and Ir, derived from measurements, the mean absolute error was 0.33 eV (29% of the mean size) in rev-vdW-DF2, 0.49 (43%) in r²SCAN+rVV10, 0.33 (29%) in optB88-vdW and 0.29 (25%) in RPBE. In rev-vdW-DF2, all of them were too strong. RPBE's error is mostly that of NH₃ and two alkanes, which it binds too weakly or not at all. In rev-vdW-DF2, 7 differences between them of over 0.2 eV (0.61 on average) were 25% off, and 100% had the right sign. So rev-vdW-DF2 missed our pass mark (0.2 eV and 25%, with differences under 50% off and 85% right in sign). Trends between faces are barely tested. No measured case had a halogen, a precursor or a large ligand, or was on Mo or a compound.", "A random 75 early fragments were searched again, about three times as hard and from another seed. In rev-vdW-DF2 that found a state over 0.1 eV lower (3% of a mean formation energy) in 6 of them, by at most 0.8 eV. The larger ones among them had had about 50 to 65 starts on PET-MAD, where later ones have 112."], "formation_energy_eV": {"reaction": "3 CH4(g) → CH3CC* + 4.5 H2(g)", "rev-vdW-DF2": 3.57, "r²SCAN+rVV10": 3.72, "optB88-vdW": 3.35, "RPBE": 4.19, "range": "0.84 eV, 23% of their mean size (0.37 eV without RPBE)", "signs": "agree"}, "in_rev-vdW-DF2": {"bonded": "C to 2 Hf; C to 1 Hf", "bonds_to_the_slab_Å": {"C1–Hf(s)": [2.24, 2.47], "C2–Hf(s)": [2.37]}, "own_bonds_Å": {"C1–C2": 1.28, "C2–C3": 1.49, "C3–H4": 1.1, "C3–H5": 1.1, "C3–H6": 1.1}, "bader_charge_e": -1.0, "bader_charges_e": {"C1": -0.6, "C2": -0.48, "C3": 0.07, "H4": -0.0, "H5": 0.01, "H6": 0.0}, "work_function_eV": {"clean": 2.87, "with_it": 3.21}, "d_band_centre_of_the_bonded_atoms_when_clean_eV": 1.44, "largest_move_of_a_slab_atom_Å": 0.29, "wavenumbers_cm-1": "62 105 113 226 255 269 350 515 910 997 1008 1347 1422 1431 1764 2908 2968 2971", "poses_and_their_eV_above_it_on_the_structures_mesh": [["C to 2 Hf; C to 1 Hf", 0.0], ["C to 1 Hf", 0.17]], "structure_Å": "C1 0.00 0.00 1.91; C2 -0.37 1.11 2.43; C3 -0.62 1.86 3.69; H4 -1.66 2.22 3.74; H5 -0.43 1.22 4.58; H6 0.03 2.74 3.77; Hf(s) -0.54 1.63 0.13; Hf(s) 0.41 -1.25 0.09"}, "run_times": ["a search for a fragment's poses with the learned potential PET-MAD (86 atoms): 287 s on 16 vCPUs (AMD EPYC).", "relaxations with a learned potential, and not DFT (86 atoms): 12 s on one shared H100.", "rev-vdW-DF2 relaxation of a slab, 3 runs (80 to 86 atoms): 41 to 463 s each on 16 vCPUs (AMD EPYC, Intel Xeon).", "rev-vdW-DF2 single point on a slab, with a search for lower electronic states, 3 runs (80 to 86 atoms): 50 to 641 s each on 16 vCPUs (AMD EPYC, Intel Xeon).", "r²SCAN+rVV10 single point on a slab, with a search for lower electronic states, 2 runs (80 to 86 atoms): 179 to 185 s each on 16 vCPUs (AMD EPYC).", "optB88-vdW single point on a slab, with a search for lower electronic states, 2 runs (80 to 86 atoms): 68 to 71 s each on 16 vCPUs (AMD EPYC).", "RPBE single point on a slab, with a search for lower electronic states, 2 runs (80 to 86 atoms): 60 to 70 s each on 16 vCPUs (AMD EPYC, Intel Xeon).", "rev-vdW-DF2 force constants of an adsorbate by finite differences in the DFT code (86 atoms): 574 s on 16 vCPUs (AMD EPYC)."]}